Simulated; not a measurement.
{"molecule": "Fe(CO)3(py)", "what": "The cross section and rate for the ionisation of tricarbonyl(pyridine)iron by electrons, with its polarisability, in the gas", "formula": "C8H5FeNO3", "ligands": {"CO": "carbonyl", "py": "pyridine"}, "about": "Each species is calculated as one molecule in vacuum, in its lowest form found. Molecules are chosen to fill series, and some have never been made.", "series": ["The ions of M(CO)3(py), in the gas", "The ions of Fe(CO)3L (L neutral), in the gas"], "method": {"structure": "The lowest form found of the neutral, a triplet, from starts that the learned potential OrbMol-v2 proposed. It was relaxed in ωB97X-D3(BJ), in PySCF.", "cross_section": "The binary-encounter-Bethe (BEB) model of Kim and Rudd (Phys. Rev. A 50, 3954), a formula with no fitted constant, on the binding and kinetic energies of Hartree–Fock orbitals from PySCF 2.15.1. Those are in def2-TZVP. The level with the largest share (90%) of the orbital that ωB97X-D3(BJ)'s ion lacks is moved to ωB97M-V's vertical ionisation energy, as is any that lies above that, and the others keep Hartree–Fock's energies, which are often too deep. The rates depend strongly on those levels, so they're rougher than the peak. It's the total over all the ions that a collision gives, but leaves out excitation followed by autoionisation. Orbitals of like energies are listed together. Atoms beyond Ne have that basis uncontracted, and SBKJC core potentials, after Huo and Kim (Chem. Phys. Lett. 319, 576). Ionisation from those cores is left out.", "on_G₀W₀'s_levels": "The same sum, on ωB97X-D3(BJ)'s orbitals in that basis, with their binding energies from PySCF's G₀W₀ (density-fitted, by analytic continuation), and with no level moved. Each estimates a band of the photoelectron spectrum, without spin–orbit coupling, though beyond about 20 eV a real band often breaks up into satellites. Levels that DFT puts deeper than 40 eV only keep DFT's energies, and are marked so. A level's make-up is Löwdin's, in the free atoms' orbitals. Each spin has levels of its own, which only roughly stand for the ion's multiplets.", "dipole_and_polarisability": "ωB97M-V without its VV10 term, in PySCF, with all electrons in x2c-TZVPPall and diffuse functions. The polarisability is the electronic part alone, from the dipole in small static fields."}, "checks_against_measurements": ["On 1 measured peak cross section of a transition metal's compound, BEB on Hartree–Fock's levels is off by 0.30 Å² (2.0%), but that is too few to judge. BEB on G₀W₀'s levels is off by 9.7%.", "The rates, and the cross sections away from the peak, aren't checked.", "On 23 measured first photoelectron bands of transition metals' compounds (mostly closed shells), G₀W₀ is off by a mean of 0.25 eV (2.6%) and at most 0.7 eV, which passes the limit of 5% that was set beforehand. Their deeper levels aren't checked.", "On 16 measured polarisabilities (of hydrides, halides, three metallocenes and OsO4), ωB97M-V is off by a mean of 0.31 Å³ (3.6%), which passes the limit of 6% that was set beforehand, as do its trends. It had no case like this one, so this counts as unchecked."], "doubts": ["Some of these results are doubtful; see the notes after them."], "vertical_ionisation_energy_eV": {"ωB97M-V": 6.55, "PBE0-D3(BJ)": 6.76, "r²SCAN-D4": 7.18, "B2GP-PLYP-D3(BJ)": 6.5}, "Hartree–Fock_orbitals_[binding_eV,kinetic_eV,electrons]": [[6.5, 60.1, 1, "moved to the ionisation energy"], [6.8, 67.0, 2], [11.3, 29.8, 2], [11.9, 49.8, 1], [12.5, 95.2, 1], [12.7, 77.0, 1], [12.9, 32.9, 1], [13.4, 74.0, 1], [14.4, 46.6, 1], [15.0, 63.4, 2], [15.2, 52.5, 4], [15.6, 38.8, 2], [15.9, 55.4, 2], [16.5, 31.2, 1], [16.6, 55.4, 5], [17.0, 35.4, 1], [17.1, 52.1, 2], [17.6, 39.7, 2], [17.7, 33.1, 1], [17.7, 51.3, 1], [18.2, 50.2, 1], [18.2, 177.7, 2], [18.7, 85.1, 1], [19.1, 35.2, 1], [19.1, 115.6, 2], [19.3, 87.3, 1], [19.6, 42.3, 1], [19.6, 49.6, 1], [20.8, 66.7, 3], [20.8, 107.6, 2], [21.2, 32.4, 2], [21.9, 52.7, 1], [24.9, 42.6, 4], [29.7, 44.1, 2], [31.1, 44.2, 2], [36.3, 49.8, 2], [39.4, 77.2, 6], [68.5, 102.2, 3], [81.4, 106.2, 3], [110.1, 55.8, 1], [121.0, 57.1, 1], [307.8, 436.0, 16], [425.9, 601.9, 2], [560.5, 794.4, 6]], "BEB_cross_section_Å²": {"8 eV": 0.385, "10 eV": 0.986, "12 eV": 1.57, "15 eV": 2.81, "20 eV": 6.11, "30 eV": 12.7, "50 eV": 19.2, "70 eV": 21.4, "100 eV": 21.7, "200 eV": 18.5, "500 eV": 11.5, "1000 eV": 7.19}, "its_peak": {"eV": 90, "Å²": 21.8}, "BEB_rate_coefficient_for_Maxwellian_electrons_m³_per_s": {"kT = 2 eV": {"value": 1.1e-15, "with_the_methods'_highest_and_lowest_ionisation_energies": [8.4e-16, 1.1e-15]}, "kT = 3 eV": {"value": 5.5e-15, "with_the_methods'_highest_and_lowest_ionisation_energies": [4.6e-15, 5.5e-15]}, "kT = 5 eV": {"value": 2.7e-14, "with_the_methods'_highest_and_lowest_ionisation_energies": [2.5e-14, 2.7e-14]}, "kT = 10 eV": {"value": 1.3e-13, "with_the_methods'_highest_and_lowest_ionisation_energies": [1.3e-13, 1.3e-13]}}, "on_G₀W₀'s_levels": {"G₀W₀_levels_[binding_eV,kinetic_eV,electrons,make-up]": [[6.5, 107.7, 1, "53% Fe 3d, 20% C 2p"], [6.8, 134.3, 2, "74% Fe 3d"], [7.2, 136.1, 2, "56% Fe 3d"], [7.7, 137.7, 1, "64% Fe 3d"], [8.2, 160.6, 2, "84% Fe 3d"], [10.6, 31.1, 2, "98% C 2p"], [11.6, 36.0, 2, "68% C 2p, 27% N 2p"], [12.1, 52.7, 1, "42% N 2p, 31% C 2p"], [12.2, 58.9, 1, "37% N 2p, 31% C 2p"], [13.4, 58.5, 2, "34% C 2s, 27% C 2p"], [13.7, 79.7, 2, "29% O 2p, 27% Fe 3d"], [14.0, 40.6, 2, "59% C 2p, 28% H 1s"], [14.6, 54.8, 8, "62% O 2p, 29% C 2p"], [14.8, 31.3, 2, "61% C 2p, 33% N 2p"], [14.9, 53.4, 4, "61% O 2p, 33% C 2p"], [15.1, 46.4, 2, "42% C 2p, 29% O 2p"], [15.5, 45.7, 2, "36% C 2p, 22% O 2p"], [15.9, 33.9, 2, "71% C 2p, 24% H 1s"], [17.1, 35.9, 2, "41% C 2p, 38% H 1s"], [17.2, 42.8, 2, "74% C 2p"], [17.8, 71.3, 4, "55% O 2p, 20% O 2s"], [18.2, 57.4, 2, "32% O 2p, 26% C 2s"], [18.8, 30.0, 2, "49% C 2p, 22% H 1s"], [21.6, 43.1, 4, "42% C 2p, 29% C 2s"], [25.2, 44.9, 2, "59% C 2s"], [26.2, 45.6, 2, "55% C 2s, 26% C 2p"], [30.2, 50.1, 2, "38% N 2s, 34% C 2s"], [33.6, 78.3, 6, "58% O 2s"], [60.6, 102.7, 3, "99% Fe 3p", "DFT's"], [63.6, 104.0, 3, "99% Fe 3p", "DFT's"], [96.0, 55.8, 1, "96% Fe 3s", "DFT's"], [98.8, 56.2, 1, "96% Fe 3s", "DFT's"], [281.6, 435.4, 16, "99% C 1s", "DFT's"], [394.0, 601.4, 2, "100% N 1s", "DFT's"], [524.2, 793.7, 6, "100% O 1s", "DFT's"]], "BEB_cross_section_Å²": {"8 eV": 0.314, "10 eV": 1.05, "12 eV": 1.92, "15 eV": 3.78, "20 eV": 8.83, "30 eV": 16.9, "50 eV": 24.4, "70 eV": 26.6, "100 eV": 26.9, "200 eV": 22.7, "500 eV": 14.1, "1000 eV": 8.78}, "its_peak": {"eV": 86, "Å²": 27.0}, "BEB_rate_coefficient_for_Maxwellian_electrons_m³_per_s": {"kT = 2 eV": 1.3e-15, "kT = 3 eV": 6.9e-15, "kT = 5 eV": 3.6e-14, "kT = 10 eV": 1.8e-13}, "agreement": "Its first level, at 6.51 eV, is 1% below ωB97M-V's vertical ionisation energy. Its peak is 24% above that on Hartree–Fock's levels, and its rate at kT = 3 eV is 25% above theirs."}, "in_ωB97M-V": {"dipole_moment_D": 8.42, "mean_polarisability_Å³": 21.8}, "atoms_in_ωB97X-D3(BJ)_Å": "Fe 0.000 0.000 0.000; C -0.484 0.368 -1.735; O -0.751 0.620 -2.823; C 0.356 1.717 0.553; O 0.603 2.795 0.862; C 1.728 -0.536 -0.318; O 2.813 -0.842 -0.537; C -0.739 -2.392 1.636; C -1.525 -3.241 2.410; C -2.838 -2.867 2.690; C -3.313 -1.657 2.185; C -2.458 -0.871 1.421; N -1.195 -1.230 1.151; H 0.296 -2.642 1.389; H -1.107 -4.178 2.783; H -3.484 -3.510 3.295; H -4.334 -1.320 2.378; H -2.785 0.085 1.003", "notes_on_the_results": {"doubts": ["In the reference determinant of B2GP-PLYP-D3(BJ), Fe(CO)3(py) is a mixture of spins (⟨S²⟩ is 2.84, against 2.00 for a pure triplet), which makes B2GP-PLYP-D3(BJ) less sure."]}, "run_times": ["ωB97X-D3(BJ) relaxations of a neutral species, with its vibrations, and its single points in four functionals and with spin–orbit coupling, and its ions at that structure, its Hartree–Fock orbitals and its dipole in small fields, in PySCF (18 atoms): 2,530 s on 16 vCPUs (AMD EPYC).", "ωB97X-D3(BJ) single points of a neutral and its cation, with the neutral's Hartree–Fock orbitals and G0W0 levels, in PySCF (18 atoms): 593 s on 16 vCPUs (AMD EPYC)."]}